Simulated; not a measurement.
{"formula": "Tl2PbMo2O8", "space_group": "R-3m", "property": "orbital make-up of the electronic states", "method": {"name": "r²SCAN, with Löwdin's projections of the states", "program": "our DFT code", "known_error": "In our tests on 61 crystals, our DFT code and VASP agreed within 0.05 eV on a centre and 1 point on a share nine times in ten, but another choice of orbitals often changes a share by 10 to 60% of itself, and typically moves a centre by 0.1 eV, or by 0.3 for an early metal's d and 0.7 for a metal's p."}, "notes": ["Our DFT code projects the states on free atoms' orbitals, made orthogonal by Löwdin's method, and our own script averages over energy, so counts and shares are approximate.", "A shell's centre is the mean energy of the middle 80% of its filled states, over all its element's atoms, and its marks are the means around their 10% and 90% points. Its count includes its share of the bonds, so a formally empty shell has one too.", "What a shell has below the lowest energy that is counted, as in the 2s bands of N, O and F, is left out, so its count can be short.", "Energies are from the valence-band top, and states are counted down to −12 eV, or −17 for Tl 6s and Pb 6s. A shell may have gaps between its marks, so its centre is a mean and needn't be a level. Weight in a distant band can pull a mark far out, and the centre too.", "The shares of the highest filled and the lowest empty state are means over any states that are degenerate with them. Those within 0.3 eV can differ, since a flatter band nearby can outweigh that state.", "The rest of the states lies in shells that aren't named, such as most elements' outer s, or in no orbital, as between the atoms. Most metals' empty p shells aren't projected on, so their neighbours' counts and shares take in part of that weight.", "These states are calculated without spin–orbit coupling, which would split Pb 6p and Tl 6p.", "The remaining notes are on the crystal's structure and ground state.", "In a wide-gap oxide of Ti, V, Nb, Ta, Mo or W, the gap in r²SCAN is typically 0 to 15% below the measured edge of absorption, by our tests.", "With spin–orbit coupling a gap in r²SCAN is usually too narrow, so it needn't be nearer the real one than the gap without."], "structure": {"cell": {"a": 6.05, "c": 21.601}, "sites": [["Tl", "6c", 0, 0, 0.1922], ["Pb", "3a", 0, 0, 0], ["Mo", "6c", 0, 0, 0.3948], ["O", "6c", 0, 0, 0.314], ["O", "18h", 0.1612, 0.8388, 0.5794]], "relaxed_in": "r²SCAN", "starting_structure": "a calculated one from the Materials Cloud three-dimensional crystals database, as copied in the data set Massive Atomic Diversity"}, "values": {"filled_shells": {"Tl 6s": {"electrons_per_atom": 1.8, "centre_eV": -2.37, "lower_mark_eV": -5.1, "upper_mark_eV": -0.2}, "Tl 6p": {"electrons_per_atom": 0.5, "centre_eV": -3.21, "lower_mark_eV": -5.0, "upper_mark_eV": -1.2}, "Pb 6s": {"electrons_per_atom": 1.9, "centre_eV": -5.48, "lower_mark_eV": -6.9, "upper_mark_eV": -0.7}, "Pb 6p": {"electrons_per_atom": 0.7, "centre_eV": -3.28, "lower_mark_eV": -4.6, "upper_mark_eV": -1.4}, "Mo 4d": {"electrons_per_atom": 3.5, "centre_eV": -3.92, "lower_mark_eV": -4.8, "upper_mark_eV": -2.7}, "O 2p": {"electrons_per_atom": 4.7, "centre_eV": -2.27, "lower_mark_eV": -4.4, "upper_mark_eV": -0.8}}, "shares_within_0.3_eV_of_the_valence_band_top_percent": {"O 2p": 62, "Tl 6s": 26, "Pb 6s": 6, "Mo 4d": 2, "Tl 6p": 1, "the rest": 3}, "shares_within_0.3_eV_of_the_conduction_band_bottom_percent": {"Mo 4d": 43, "Pb 6p": 21, "O 2p": 17, "Tl 6p": 14, "the rest": 5}, "shares_of_the_highest_filled_state_percent": {"O 2p": 68, "Pb 6s": 16, "Tl 6s": 13, "the rest": 3}, "shares_of_the_lowest_empty_state_percent": {"Mo 4d": 50, "Pb 6p": 30, "O 2p": 14, "Tl 6p": 3, "the rest": 3}}, "ground_state": {"method": "r²SCAN", "program": "our DFT code", "energy_above_hull_meV_per_atom": 25, "magnetic_order": "none"}, "run_times": {"this_property": ["Our DFT code, r²SCAN single point with density of states (13 atoms, 5×5×5 k-mesh, 11×11×11 k-mesh for the density of states): 18 s on 16 vCPUs (AMD EPYC)."]}}